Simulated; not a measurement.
{"formula": "ZnMn2F6", "space_group": "P4_2/mnm", "property": "magnetocrystalline anisotropy and orbital moments", "method": {"name": "r²SCAN with spin–orbit coupling, in the projected form, by second variation, without the spins' canting", "program": "dft", "known_error": "On insulators with first-row d³ or high-spin d⁵ ions in our tests, it missed the measured anisotropy by up to 0.35 meV per magnetic atom. On eight of those in the DFT code, second variation missed by up to 0.13 meV, which was half of that crystal's measured value, and gave the wrong sign for one with a tiny anisotropy. r²SCAN has no unique form for spins that can tilt. On 60 random magnets with small cells, in the DFT code but with older PAW data and coarser k-meshes, the spin–orbit part in its multicollinear form, which we trust less, differed from the projected form's by a median of 21%, and had the other sign for 6."}, "notes": ["Spin–orbit coupling is added to the collinear state by second variation. In r²SCAN the spin moments within atomic spheres are Mn ±4.24 μB. This calculation leaves out the U, so its moments and gap differ from the ground state's. Without spin–orbit coupling, and on a rough k-mesh, the gap is about 2.7 eV.", "The anisotropy is for 0 K, and includes the dipolar energy.", "The remaining notes are on the crystal's structure and ground state.", "In our tests on five chlorides and bromides, the gap in r²SCAN with a U was up to 1.5 eV too narrow. We have tested no fluoride, whose gap may be several eV too narrow.", "r²SCAN+U can choose the wrong magnetic order, or give one to a crystal that really has none."], "caution": "Some of these results are doubtful; see the notes after them.", "structure": {"cell": {"a": 4.827, "c": 9.751}, "sites": [["Zn", "2a", 0, 0, 0], ["Mn", "4e", 0, 0, 0.3337], ["F", "4f", 0.2968, 0.2968, 0], ["F", "8j", 0.3077, 0.3077, 0.3392]], "relaxed_in": "r²SCAN+U (U = 1.7 eV on Mn)", "starting_structure": "a calculated one from the Alexandria database"}, "values": {"anisotropy_constant_MJ_per_m3": -0.08, "anisotropy_energy_meV_per_magnetic_atom": -0.028, "easy_plane_at_right_angles_to": "c", "direction_is_clear_of_the_known_error": false}, "ground_state": {"method": "r²SCAN+U", "program": "dft", "energy_above_hull_meV_per_atom": 3, "magnetic_order": "antiferromagnetic"}, "notes_on_the_results": {"notes": ["In the calculated order, spins are opposed in all of the Mn–Mn pairs at 3.24 Å and in all at 3.78 Å. The real crystal's pattern can be another.", "The spins come out lying in the plane at right angles to c. Along c they cost 0.0282 meV per magnetic atom more, so K = −0.080 MJ/m³. K is less than semilocal functionals usually miss by in an insulator, so which direction is easier isn't settled.", "In meV per magnetic atom, the energy along a less that along c is made of +0.0044 from spin–orbit coupling in second variation and −0.0326 from the dipolar fields between the atoms (without a sample's shape). Half the change in each element's spin–orbit energy is Zn +0.0007, Mn +0.0057, F −0.0019. That splits what two elements cause together equally between them, and would add up to the first part if second order were exact.", "Orbital moments projected on orthogonalised (Löwdin) atomic orbitals are all under 0.002 μB.", "The dipolar part is summed over the spin density of the run without spin–orbit coupling. It leaves out each atom's field on itself, taking an atom to be all the points that lie nearest to it. With touching spheres as the atoms, it would be −0.0389 meV per magnetic atom, in place of −0.0326.", "In its projected form, r²SCAN sees the spin density only along the direction that is being tested, so a tilt of the spins away from that direction has no exchange field. Symmetry lets the spins cant when they lie along some of these directions. The projected form leaves out the energy of that canting, which can exceed the whole anisotropy, and reverse its sign. Second variation in the multicollinear form, which includes canting but can also give an ion a false anisotropy, above all one of spin ½, would make the whole energy along a less that along c −0.0225 meV per magnetic atom, in place of −0.0282.", "The finest k-mesh has 600 points, with a smearing of 0.05 eV. The directions are compared by their free energies at that smearing. The PAW data and the cutoff, of 627 eV, are the defaults of the DFT code."]}, "run_times": {"this_property": ["r²SCAN single point (18 atoms, 75 k-points, spin-polarised): 34 s on 4 vCPUs (Intel Xeon).", "NumPy and SciPy, dipolar sum over the spin density: 24 s on 4 vCPUs (Intel Xeon).", "r²SCAN single point with force-theorem magnetic anisotropy, continued from the converged state, 2 runs (18 atoms, 75 k-points, 600-point k-mesh for the non-self-consistent bands, spin-polarised): 8.8 to 11 min each on 4 vCPUs (Intel Xeon).", "Together these used 82 vCPU-minutes."]}}